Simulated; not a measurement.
{"material": "ZrAg on AlN(10-10)", "family": "contacts to nitride semiconductors", "design": {"semiconductor": "AlN", "face": "(10-10)", "contact": "ZrAg"}, "name": "ZrAg on AlN(10-10)", "semiconductor": "AlN", "semiconductor_face": "(10-10)", "contact": "ZrAg", "contact_structure": "relaxed from COD 1509569", "contact_space_group": "P4/nmm", "spin": "none, so any magnetic order is left out", "terminating_element": null, "segregated_element": null, "method": "Periodic cells of alternating semiconductor and contact, each with two interfaces and its own orientation of the contact, which takes the strain. The learned potential PET-MAD chose each cell's endings and arrangement. Our DFT code then relaxed all but the semiconductor's middle in r²SCAN (PAW, 480 eV). A barrier joins r²SCAN's Fermi level to the bulk's HSE06 band edges through the electrostatic potential in that middle, with spin–orbit coupling in the valence edge. It and the interface energy are means of the cell's two interfaces. The interface energy is against the bulk semiconductor and the strained contact, whose strain energy is the learned potential's, at the chemical potentials given, which are in the middle of any range that is left free, and against the pure element for any added atoms. That with no reservoir has each cell at the potentials that favour it least, of those that the two crystals allow. A relaxation has settled once its forces are under 0.12 eV/Å and the next step promises under 0.03 eV, or once they are under 0.35 eV/Å and two steps have gained under 0.03 eV.", "check_against_measurements": {"summary": "This method failed its comparison with measurements on such contacts. Against published electron barriers of 13 contacts on GaN and AlN, it was 1.16 eV off (root mean square), though studies of n-type and p-type layers differ by more than that among themselves. Within one study, the difference between two contacts was 1.00 eV off, which is worse than the 0.42 eV of predicting none. AlGaN₂, BN, most compounds and interface energies are unchecked. That comparison came before the search was made to favour stoichiometric faces, and a rerun of most of its cases was still worse than predicting none. The calculated gaps of GaN and AlN are 3.15 and 5.61 eV, against a measured 3.43 (Liu et al., MRS Proceedings) and 6.02 (Physical Review B 82, 075208, 2010). So these values are this method's, and aren't known to be a real contact's.", "properties": {}}, "notes": ["with one cell, the barrier is that of the arrangement found, and another search could give a different one", "every interface is clean and at 0 K; the search lets the outer 3 to 4 Å of each crystal mix, which for a reactive metal can take up most or all of the contact, as that may be only 11 Å thick", "the search is short and can miss the lowest arrangement, and the barriers have no image lowering or band bending", "the k-mesh is shifted to leave out the zone's centre, so states at a band's very edge aren't sampled; a negative barrier means that the Fermi level lies in the band, and its size is rough", "VASP supplied the band edges' small steps from the k-mesh to the true extrema, and the spin–orbit shift", "in choosing the cells, any more or less N than a stoichiometric face has was priced at whichever end of the semiconductor's range of chemical potentials favours it least"], "electron_barrier_eV": 2.28, "hole_barrier_eV": 3.33, "hse06_band_gap_eV": 5.61, "interface_energy_J_per_m2": 1.8, "interface_energy_with_no_reservoir_J_per_m2": 1.89, "values_are": "means over the cells", "cells_without_a_result": 0, "barrier_standard_error_eV": 0.27, "barrier_standard_error_is": "from the 0.27 eV by which such a contact's cells usually scatter", "chemical_potentials_against_the_elements_eV": {"Al": -1.63, "N": -1.63, "Zr": -0.13, "Ag": -0.13}, "cells": [{"contact_face": "(001)", "contact_strains_percent": [1.1, -5.3], "area_angstrom2": 46.3, "formula": "Ag17Al51N51Zr13", "electron_barrier_eV": 2.28, "hole_barrier_eV": 3.33, "interface_energy_J_per_m2": 1.8, "k_mesh": [6, 4, 1], "largest_force_eV_per_angstrom": 0.057, "relaxation_settled": true, "thickest_mixed_layer_angstrom": 0.0, "contact_atoms": 30, "contact_atoms_over_3.6_angstrom_from_the_semiconductors": 19, "structure_from_the_learned_potential": {"lattice_angstrom": [[0.0, 4.974, 0.0], [-9.318, 0.0, 0.0], [3.12, -0.722, 36.066]], "species": ["Ag", "Ag", "Ag", "Ag", "Ag", "Ag", "Ag", "Ag", "Ag", "Ag", "Zr", "Zr", "Al", "N", "Al", "Al", "N", "N", "Al", "Al", "N", "N", "N", "Al", "N", "N", "Al", "Al", "Al", "N", "N", "N", "N", "Al", "Al", "Al", "Al", "N", "Al", "N", "Al", "N", "Al", "N", "Al", "N", "Al", "N", "Al", "N", "Al", "N", "Al", "N", "Al", "N", "Al", "N", "Al", "N", "Al", "N", "Al", "N", "Al", "N", "Al", "N", "Al", "N", "Al", "N", "Al", "N", "Al", "N", "Al", "N", "Al", "N", "Al", "N", "Al", "N", "Al", "N", "Al", "N", "Al", "N", "Al", "N", "Al", "N", "Al", "N", "Al", "Al", "Al", "N", "N", "N", "Al", "N", "N", "Al", "Al", "N", "N", "N", "N", "Al", "Al", "Al", "Zr", "Zr", "Zr", "Ag", "Ag", "Ag", "Ag", "Ag", "Ag", "Ag", "Zr", "Zr", "Zr", "Zr", "Zr", "Zr", "Zr", "Zr"], "cartesian_positions_angstrom": [[-6.221, 2.681, -16.398], [-8.6, 0.619, -16.36], [-3.841, 0.617, -16.356], [-1.563, 2.627, -16.271], [-6.22, 0.101, -14.872], [-8.583, 3.214, -14.859], [-3.86, 3.213, -14.853], [-1.565, 5.031, -14.602], [-8.497, 0.779, -13.492], [-3.948, 0.782, -13.485], [-6.224, 2.631, -13.34], [-1.553, 2.646, -12.907], [-6.213, 5.015, -11.304], [-6.213, 3.088, -11.307], [-3.069, 4.96, -11.202], [-0.039, 4.961, -11.202], [-0.137, 3.081, -11.206], [-2.973, 3.081, -11.204], [-4.602, 2.492, -10.394], [-7.824, 2.492, -10.393], [-4.659, 0.586, -10.362], [-7.766, 0.587, -10.362], [-1.554, 0.619, -10.274], [-1.554, 2.496, -10.122], [-4.651, 3.075, -8.591], [-7.775, 3.074, -8.591], [-4.664, 4.975, -8.527], [-7.761, 4.974, -8.528], [-1.554, 4.985, -8.453], [-1.554, 3.1, -8.414], [-6.213, 0.593, -7.651], [-3.124, 0.602, -7.625], [-9.302, 0.602, -7.625], [-6.212, 2.494, -7.66], [-3.136, 2.496, -7.59], [-9.289, 2.496, -7.59], [-6.212, 0.013, -5.83], [-6.212, 3.084, -5.866], [-3.111, 0.013, -5.811], [-3.115, 3.091, -5.826], [0.005, 0.013, -5.811], [0.009, 3.091, -5.826], [-7.765, 2.501, -4.931], [-7.765, 0.602, -4.931], [-4.659, 2.501, -4.931], [-4.659, 0.602, -4.931], [-1.553, 2.501, -4.931], [-1.553, 0.602, -4.931], [-4.659, 0.014, -3.138], [-4.659, 3.089, -3.138], [-1.553, 0.014, -3.138], [-1.553, 3.089, -3.138], [-7.765, 0.014, -3.138], [-7.765, 3.089, -3.138], [-6.212, 2.501, -2.242], [-6.212, 0.602, -2.242], [-3.106, 2.501, -2.242], [-3.106, 0.602, -2.242], [0.0, 2.501, -2.242], [0.0, 0.602, -2.242], [-3.106, 0.014, -0.448], [-3.106, 3.089, -0.448], [0.0, 0.014, -0.448], [0.0, 3.089, -0.448], [-6.212, 0.014, -0.448], [-6.212, 3.089, -0.448], [-4.659, 2.501, 0.448], [-4.659, 0.602, 0.448], [-1.553, 2.501, 0.448], [-1.553, 0.602, 0.448], [-7.765, 2.501, 0.448], [-7.765, 0.602, 0.448], [-1.553, 0.014, 2.242], [-1.553, 3.089, 2.242], [-7.765, 0.014, 2.242], [-7.765, 3.089, 2.242], [-4.659, 0.014, 2.242], [-4.659, 3.089, 2.242], [-3.106, 2.501, 3.138], [-3.106, 0.602, 3.138], [0.0, 2.501, 3.138], [0.0, 0.602, 3.138], [-6.212, 2.501, 3.138], [-6.212, 0.602, 3.138], [0.0, 0.014, 4.931], [0.0, 3.089, 4.931], [-6.212, 0.014, 4.931], [-6.212, 3.089, 4.931], [-3.106, 0.014, 4.931], [-3.106, 3.089, 4.931], [-1.551, 2.502, 5.817], [-1.556, 0.604, 5.85], [-7.765, 2.495, 5.801], [-7.765, 0.6, 5.832], [-4.661, 2.502, 5.817], [-4.657, 0.603, 5.85], [-7.764, 4.969, 7.597], [-1.555, 4.992, 7.634], [-4.655, 4.991, 7.634], [-7.763, 3.078, 7.604], [-4.671, 3.096, 7.636], [-1.538, 3.096, 7.636], [-3.104, 2.541, 8.49], [0.002, 0.588, 8.518], [-6.212, 0.586, 8.519], [-9.29, 2.481, 8.498], [-6.236, 2.48, 8.498], [-3.106, 0.649, 8.558], [-3.104, 3.255, 10.269], [-9.191, 3.044, 10.303], [-6.336, 3.039, 10.304], [-9.118, 4.985, 10.314], [-6.412, 4.981, 10.315], [-3.101, 0.179, 10.411], [-4.697, 2.653, 11.444], [-1.511, 2.652, 11.445], [-7.764, 2.292, 11.754], [-5.514, 0.104, 12.773], [-0.69, 0.103, 12.776], [-3.103, 1.306, 13.341], [-3.1, 3.87, 14.062], [-5.563, 2.423, 14.261], [-0.638, 2.423, 14.26], [-7.76, 4.452, 14.242], [-3.1, 2.05, 16.148], [-0.825, 4.735, 15.968], [-7.759, 2.092, 15.998], [-5.378, 4.735, 15.968], [-0.723, 2.226, 17.981], [-7.76, 4.591, 17.948], [-5.478, 2.226, 17.98], [-3.1, 4.543, 18.06]]}, "structure_relaxed_in_r2scan": {"lattice_angstrom": [[0.0, 4.974, 0.0], [-9.318, 0.0, 0.0], [3.113, -0.651, 36.029]], "species": ["Ag", "Ag", "Ag", "Ag", "Ag", "Ag", "Ag", "Ag", "Ag", "Ag", "Zr", "Zr", "Al", "N", "Al", "Al", "N", "N", "Al", "Al", "N", "N", "N", "Al", "N", "N", "Al", "Al", "Al", "N", "N", "N", "N", "Al", "Al", "Al", "Al", "N", "Al", "N", "Al", "N", "Al", "N", "Al", "N", "Al", "N", "Al", "N", "Al", "N", "Al", "N", "Al", "N", "Al", "N", "Al", "N", "Al", "N", "Al", "N", "Al", "N", "Al", "N", "Al", "N", "Al", "N", "Al", "N", "Al", "N", "Al", "N", "Al", "N", "Al", "N", "Al", "N", "Al", "N", "Al", "N", "Al", "N", "Al", "N", "Al", "N", "Al", "N", "Al", "Al", "Al", "N", "N", "N", "Al", "N", "N", "Al", "Al", "N", "N", "N", "N", "Al", "Al", "Al", "Zr", "Zr", "Zr", "Ag", "Ag", "Ag", "Ag", "Ag", "Ag", "Ag", "Zr", "Zr", "Zr", "Zr", "Zr", "Zr", "Zr", "Zr"], "cartesian_positions_angstrom": [[-6.216, 2.67, -16.391], [-8.609, 0.554, -16.366], [-3.824, 0.554, -16.366], [-1.557, 2.539, -16.212], [-6.216, 0.078, -14.889], [-8.566, 3.18, -14.874], [-3.866, 3.179, -14.874], [-1.558, 4.953, -14.63], [-8.486, 0.743, -13.509], [-3.947, 0.742, -13.508], [-6.216, 2.629, -13.329], [-1.556, 2.584, -12.912], [-6.212, 5.034, -11.32], [-6.213, 3.108, -11.283], [-3.08, 4.983, -11.215], [-0.027, 4.983, -11.215], [-0.127, 3.106, -11.185], [-2.981, 3.105, -11.185], [-4.604, 2.507, -10.404], [-7.822, 2.507, -10.404], [-4.662, 0.604, -10.34], [-7.763, 0.604, -10.341], [-1.554, 0.642, -10.275], [-1.554, 2.522, -10.136], [-4.653, 3.084, -8.572], [-7.771, 3.084, -8.572], [-4.665, 4.985, -8.543], [-7.759, 4.985, -8.543], [-1.553, 4.999, -8.479], [-1.554, 3.113, -8.405], [-6.212, 0.599, -7.639], [-3.122, 0.608, -7.619], [-9.303, 0.608, -7.619], [-6.212, 2.501, -7.666], [-3.136, 2.505, -7.6], [-9.289, 2.505, -7.6], [-6.212, 0.015, -5.84], [-6.212, 3.084, -5.853], [-3.111, 0.015, -5.824], [-3.114, 3.093, -5.816], [0.005, 0.015, -5.824], [0.008, 3.093, -5.816], [-7.765, 2.501, -4.931], [-7.765, 0.602, -4.931], [-4.659, 2.501, -4.931], [-4.659, 0.602, -4.931], [-1.553, 2.501, -4.931], [-1.553, 0.602, -4.931], [-4.659, 0.014, -3.138], [-4.659, 3.089, -3.138], [-1.553, 0.014, -3.138], [-1.553, 3.089, -3.138], [-7.765, 0.014, -3.138], [-7.765, 3.089, -3.138], [-6.212, 2.501, -2.242], [-6.212, 0.602, -2.242], [-3.106, 2.501, -2.242], [-3.106, 0.602, -2.242], [0.0, 2.501, -2.242], [0.0, 0.602, -2.242], [-3.106, 0.014, -0.448], [-3.106, 3.089, -0.448], [0.0, 0.014, -0.448], [0.0, 3.089, -0.448], [-6.212, 0.014, -0.448], [-6.212, 3.089, -0.448], [-4.659, 2.501, 0.448], [-4.659, 0.602, 0.448], [-1.553, 2.501, 0.448], [-1.553, 0.602, 0.448], [-7.765, 2.501, 0.448], [-7.765, 0.602, 0.448], [-1.553, 0.014, 2.242], [-1.553, 3.089, 2.242], [-7.765, 0.014, 2.242], [-7.765, 3.089, 2.242], [-4.659, 0.014, 2.242], [-4.659, 3.089, 2.242], [-3.106, 2.501, 3.138], [-3.106, 0.602, 3.138], [0.0, 2.501, 3.138], [0.0, 0.602, 3.138], [-6.212, 2.501, 3.138], [-6.212, 0.602, 3.138], [0.0, 0.014, 4.931], [0.0, 3.089, 4.931], [-6.212, 0.014, 4.931], [-6.212, 3.089, 4.931], [-3.106, 0.014, 4.931], [-3.106, 3.089, 4.931], [-1.552, 2.502, 5.83], [-1.554, 0.603, 5.837], [-7.765, 2.497, 5.816], [-7.765, 0.602, 5.821], [-4.659, 2.502, 5.83], [-4.657, 0.603, 5.837], [-7.764, 4.976, 7.605], [-1.558, 4.993, 7.639], [-4.653, 4.993, 7.639], [-7.764, 3.084, 7.603], [-4.666, 3.096, 7.629], [-1.545, 3.096, 7.629], [-3.106, 2.535, 8.513], [0.004, 0.594, 8.505], [-6.216, 0.594, 8.505], [-9.298, 2.488, 8.51], [-6.231, 2.488, 8.51], [-3.106, 0.641, 8.544], [-3.105, 3.249, 10.287], [-9.214, 3.087, 10.298], [-6.314, 3.087, 10.298], [-9.172, 5.019, 10.328], [-6.357, 5.019, 10.328], [-3.105, 0.164, 10.415], [-4.688, 2.508, 11.455], [-1.522, 2.508, 11.455], [-7.764, 2.287, 11.689], [-5.563, -0.008, 12.825], [-0.646, -0.008, 12.826], [-3.104, 1.236, 13.429], [-3.104, 3.792, 13.956], [-5.563, 2.364, 14.282], [-0.645, 2.364, 14.281], [-7.763, 4.499, 14.348], [-3.104, 2.129, 16.177], [-0.878, 4.733, 15.956], [-7.763, 2.126, 15.98], [-5.33, 4.734, 15.956], [-0.707, 2.242, 17.984], [-7.763, 4.632, 17.896], [-5.5, 2.242, 17.984], [-3.104, 4.605, 18.079]]}}], "notes_on_the_results": {"notes": ["the search could add or remove atoms at the chemical potentials given, as if from a reservoir, and the interface energy includes what that gained; had the two crystals been their only source, with pure elements left over, the same cells would give 1.89 J/m², or less if those elements reacted in turn"]}, "run_times": ["structure search with the learned potential PET-MAD (132 atoms): 557 s on 16 vCPUs (AMD EPYC).", "r²SCAN relaxation in our DFT code (132 atoms): 335 s on 16 vCPUs (Intel Xeon).", "r²SCAN single point in our DFT code (132 atoms): 884 s on 16 vCPUs (Intel Xeon)."]}